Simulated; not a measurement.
{"material": "Ga(010) on KBr(001) (rock salt structure)", "family": "metal films on oxides and halides", "design": {"metal": "Ga(010)", "substrate": "KBr(001)"}, "interface": "Ga(010) on KBr(001) (rock salt structure)", "metal_structure": "α-gallium", "model": "A clean film on a clean face, at 0 K. It is strained to a common cell with at least six of its atoms to a layer, and never to a smaller one or a multiple of that, even where the two lattices match, so it usually meets the face at many different sites. The work of adhesion is the work to part them, or twice the metal's surface energy if that is less. The contact angle follows from it by the Young–Dupré equation.", "method": "r²SCAN+rVV10 with PAW, in the DFT code. The learned potential PET-MAD searched for the face's reconstruction and the film's placing, and DFT relaxed the lowest that it found, with the ceramic's lower half held and the film's outer layers rigid. There is no dipole correction. Each material's crystal, the ceramic's surface energy and the metal's were calculated once beforehand, and aren't among this design's timed runs. The crystals are from the DFT code, and a surface energy whose method isn't given above is from the DFT code.", "check_against_measurements": {"summary": "The work of adhesion was compared with published wetting, mostly read at second hand (Harding 1970, Ogino 1973, Li 1992, Gladkikh 2015, and others). Nearly all is of liquid drops, whose works were divided by 0.78, the median ratio of the liquids' measured tensions to the calculated surface energies. On 46 pairs, changes were 0.73 J/m² off, against 0.84 for predicting none, but changes of substrate alone were no better than predicting none, and Fe, Co and Ni on silica came out about 1 J/m² too low. So the least change is supported only for a change of metal. A single contact angle, fitted to all pairs, does better, at 0.60. Pairs that reacted in the laboratory were left out, though some are allowed here, such as Ti on MgO. The angle was not scored, and the height and the barrier are unchecked. Three pairs that were found later, on Y₂O₃ and BaTiO₃, were missed by 0.4 to 0.6 J/m², and leave those figures nearly as they are. Only 16 of the listed crystals were compared, so the rest are unchecked, as are films of Sb, Bi and compounds.", "properties": {"work of adhesion": {"bar": "missed, with an error in a change of 0.73 J/m² where at most 0.45 was allowed, and 73% of signs right where 80% were needed", "least_change_taken_as_resolved": "0.8 J/m²"}}, "failed": {"a work of adhesion's change between two substrates": "an error in a change of 0.68 J/m², against a bar of 0.45 and 0.60 for predicting no change"}}, "known_limit": "The work to part is the strained film's, while the metal's surface energy is the unstrained one. The contact angle, the cap on the work of adhesion and any interface energy therefore mix the two, and may be biased where the strain changes the film's area by over 5%, as it does in this cell. The size of that bias wasn't calculated.", "caution": "Some of these results are doubtful; see the notes after them.", "work_of_adhesion_J_per_m2": 0.22, "work_to_part_J_per_m2": 0.22, "work_to_part_before_sides_relax_J_per_m2": 0.26, "work_to_part_by_PET_MAD_J_per_m2": 0.17, "given_back_as_sides_relax_J_per_m2": {"film": 0.03, "ceramic": 0.0}, "contact_angle_degrees": null, "metal_surface_energy_J_per_m2": 1.32, "ceramic_surface_energy_mean_of_both_faces_J_per_m2": 0.19, "first_layer_above_highest_ceramic_atom_angstrom": 3.34, "first_layer_to_nearest_ceramic_atom": {"Ga–Br": {"least_angstrom": 3.53, "mean_angstrom": 3.89, "film_atoms": 10, "film_atoms_near_the_least": 6, "near_means_within_angstrom": 0.35}, "Ga–K": {"least_angstrom": 3.37, "mean_angstrom": 3.97, "film_atoms": 10, "film_atoms_near_the_least": 4, "near_means_within_angstrom": 0.35}}, "in_the_top_angstrom_of_a_cell_of_the_bare_face": "1 Br and 1 K", "area_angstrom2": 106.8, "film_principal_strains": [0.0362, 0.0292], "angle_as_laid_between_film_shortest_in_plane_bond_and_face_shortest_repeat_degrees": 3.4, "k_mesh": [3, 3, 1], "electron_barrier_with_HSE06_edges_eV": 2.74, "ceramic_HSE06_gap_on_its_mesh_eV": 5.69, "barrier_range_over_the_middle_atoms_eV": 0.12, "barrier_definition": "The bulk's HSE06 conduction edge, lined up on the electrostatic potential at the slab's middle atoms, less the slab's r²SCAN+rVV10 Fermi level. The range is the span of those atoms' line-ups. That span is between single sites of a thin, relaxed slab, and isn't the mean's error. In 173 test designs the innermost atoms alone moved the mean by at most about 0.25 eV.", "crystals": ["KBr is indexed in Fm-3m, with a = 6.537 Å, as DFT relaxed it. It started from the Crystallography Open Database's entry 9008650, which PET-MAD relaxed first.", "Ga is indexed in Cmce, with a = 4.461 Å, b = 7.564 Å, c = 4.491 Å, as DFT relaxed it."], "structure_relaxed_by_PET_MAD": {"cell_angstrom": [[4.622, 9.244, 0.0], [-9.244, 4.622, 0.0], [0.0, 0.0, 30.239]], "elements": ["Br", "Br", "Br", "Br", "Br", "K", "K", "K", "K", "K", "Br", "Br", "Br", "Br", "Br", "K", "K", "K", "K", "K", "Br", "Br", "Br", "Br", "Br", "K", "K", "K", "K", "K", "Ga", "Ga", "Ga", "Ga", "Ga", "Ga", "Ga", "Ga", "Ga", "Ga", "Ga", "Ga", "Ga", "Ga", "Ga", "Ga", "Ga", "Ga", "Ga", "Ga", "Ga", "Ga", "Ga", "Ga", "Ga", "Ga", "Ga", "Ga", "Ga", "Ga", "Ga", "Ga", "Ga", "Ga", "Ga", "Ga", "Ga", "Ga", "Ga", "Ga", "Ga", "Ga", "Ga", "Ga", "Ga", "Ga", "Ga", "Ga", "Ga", "Ga", "Ga", "Ga", "Ga", "Ga", "Ga", "Ga", "Ga", "Ga", "Ga", "Ga"], "positions_angstrom": [[-2.311, 6.929, 5.5], [-2.311, 11.551, 5.5], [-6.933, 6.929, 5.5], [2.312, 6.929, 5.5], [-2.311, 2.307, 5.5], [-4.62, 4.617, 5.517], [-4.62, 9.239, 5.517], [-4.62, 13.861, 5.517], [0.002, 4.617, 5.517], [0.002, 9.239, 5.517], [-4.622, 4.622, 8.8], [-4.622, 9.244, 8.8], [0.0, 0.0, 8.8], [-0.0, 4.622, 8.8], [-0.0, 9.244, 8.8], [-2.311, 6.933, 8.8], [-2.311, 11.555, 8.8], [-6.933, 6.933, 8.8], [2.311, 6.933, 8.8], [-2.311, 2.311, 8.8], [-2.32, 6.934, 12.078], [-2.325, 11.589, 12.092], [-6.916, 6.912, 12.099], [2.31, 6.969, 12.138], [-2.295, 2.316, 12.045], [-4.597, 4.606, 12.119], [-4.632, 9.26, 12.078], [-9.252, 4.633, 12.082], [0.034, 4.62, 12.08], [-0.016, 9.281, 12.125], [-5.524, 15.136, 15.518], [-8.129, 18.75, 16.411], [-11.076, 22.446, 15.558], [-4.641, 21.582, 15.357], [-7.475, 25.098, 16.455], [-12.032, 20.086, 16.46], [-5.642, 19.046, 15.404], [-8.361, 22.725, 15.57], [-2.108, 21.861, 16.361], [-9.351, 16.258, 15.464], [-6.78, 16.804, 17.222], [-9.467, 20.861, 17.18], [-3.508, 19.739, 17.105], [-5.866, 23.333, 17.195], [-8.889, 27.104, 17.136], [-4.301, 17.322, 17.174], [-6.718, 20.921, 17.106], [-9.999, 24.354, 17.16], [-3.388, 23.85, 17.196], [-10.598, 18.084, 17.104], [-3.715, 16.555, 19.532], [-6.488, 20.253, 19.532], [-9.262, 23.951, 19.532], [-2.791, 23.026, 19.532], [-10.186, 17.48, 19.532], [-4.649, 13.949, 19.532], [-7.422, 17.646, 19.532], [-10.195, 21.344, 19.532], [-3.724, 20.42, 19.532], [-6.498, 24.117, 19.532], [-5.102, 18.404, 20.957], [-7.875, 22.102, 20.957], [-1.404, 21.178, 20.957], [-4.177, 24.875, 20.957], [-11.573, 19.329, 20.957], [-6.036, 15.798, 20.957], [-8.809, 19.495, 20.957], [-2.338, 18.571, 20.957], [-5.111, 22.268, 20.957], [-7.884, 25.966, 20.957], [-5.564, 15.169, 23.314], [-8.337, 18.866, 23.314], [-11.11, 22.564, 23.314], [-4.64, 21.64, 23.314], [-7.413, 25.337, 23.314], [-12.044, 19.957, 23.314], [-5.573, 19.033, 23.314], [-8.346, 22.731, 23.314], [-1.876, 21.806, 23.314], [-9.271, 16.26, 23.314], [-6.95, 17.018, 24.738], [-9.724, 20.715, 24.738], [-3.253, 19.791, 24.738], [-6.026, 23.489, 24.738], [-8.799, 27.186, 24.738], [-4.187, 17.184, 24.738], [-6.96, 20.882, 24.738], [-9.733, 24.58, 24.738], [-3.262, 23.655, 24.738], [-10.658, 18.109, 24.738]]}, "structure_relaxed_by_DFT": {"cell_angstrom": [[4.622, 9.244, 0.0], [-9.244, 4.622, 0.0], [0.0, 0.0, 30.239]], "elements": ["Br", "Br", "Br", "Br", "Br", "K", "K", "K", "K", "K", "Br", "Br", "Br", "Br", "Br", "K", "K", "K", "K", "K", "Br", "Br", "Br", "Br", "Br", "K", "K", "K", "K", "K", "Ga", "Ga", "Ga", "Ga", "Ga", "Ga", "Ga", "Ga", "Ga", "Ga", "Ga", "Ga", "Ga", "Ga", "Ga", "Ga", "Ga", "Ga", "Ga", "Ga", "Ga", "Ga", "Ga", "Ga", "Ga", "Ga", "Ga", "Ga", "Ga", "Ga", "Ga", "Ga", "Ga", "Ga", "Ga", "Ga", "Ga", "Ga", "Ga", "Ga", "Ga", "Ga", "Ga", "Ga", "Ga", "Ga", "Ga", "Ga", "Ga", "Ga", "Ga", "Ga", "Ga", "Ga", "Ga", "Ga", "Ga", "Ga", "Ga", "Ga"], "positions_angstrom": [[-2.311, 6.929, 5.5], [-2.311, 11.551, 5.5], [-6.933, 6.929, 5.5], [2.312, 6.929, 5.5], [-2.311, 2.307, 5.5], [-4.62, 4.617, 5.517], [-4.62, 9.239, 5.517], [-4.62, 13.861, 5.517], [0.002, 4.617, 5.517], [0.002, 9.239, 5.517], [-4.622, 4.622, 8.8], [-4.622, 9.244, 8.8], [0.0, 0.0, 8.8], [0.0, 4.622, 8.8], [0.0, 9.244, 8.8], [-2.311, 6.933, 8.8], [-2.311, 11.555, 8.8], [-6.933, 6.933, 8.8], [2.311, 6.933, 8.8], [-2.311, 2.311, 8.8], [-2.277, 7.0, 12.02], [-2.256, 11.606, 12.157], [-6.864, 6.962, 12.17], [2.399, 6.994, 12.173], [-2.214, 2.343, 12.072], [-4.534, 4.666, 12.068], [-4.565, 9.297, 12.042], [-9.158, 4.648, 12.054], [0.107, 4.668, 11.985], [0.065, 9.318, 12.028], [-5.652, 15.091, 15.246], [-8.334, 18.652, 15.714], [-11.184, 22.412, 15.312], [-4.757, 21.39, 15.0], [-7.348, 25.105, 16.226], [-12.286, 20.038, 16.192], [-5.845, 18.983, 15.045], [-8.456, 22.736, 15.579], [-2.219, 21.858, 15.742], [-9.421, 16.224, 15.068], [-6.936, 16.824, 16.788], [-9.703, 20.643, 16.724], [-3.394, 19.685, 16.669], [-5.881, 23.127, 16.782], [-8.983, 27.039, 16.71], [-4.47, 17.394, 16.795], [-7.0, 20.797, 16.693], [-9.977, 24.535, 16.747], [-3.451, 23.822, 16.796], [-10.692, 18.089, 16.715], [-3.751, 16.519, 19.1], [-6.525, 20.216, 19.1], [-9.298, 23.914, 19.1], [-2.827, 22.99, 19.1], [-10.222, 17.443, 19.1], [-4.685, 13.912, 19.1], [-7.458, 17.61, 19.1], [-10.232, 21.308, 19.1], [-3.761, 20.383, 19.1], [-6.534, 24.081, 19.1], [-5.138, 18.368, 20.525], [-7.911, 22.065, 20.525], [-1.44, 21.141, 20.525], [-4.214, 24.839, 20.525], [-11.609, 19.292, 20.525], [-6.072, 15.761, 20.525], [-8.845, 19.459, 20.525], [-2.374, 18.534, 20.525], [-5.147, 22.232, 20.525], [-7.921, 25.93, 20.525], [-5.6, 15.132, 22.882], [-8.374, 18.83, 22.882], [-11.147, 22.528, 22.882], [-4.676, 21.603, 22.882], [-7.449, 25.301, 22.882], [-12.08, 19.921, 22.882], [-5.61, 18.996, 22.882], [-8.383, 22.694, 22.882], [-1.912, 21.77, 22.882], [-9.307, 16.223, 22.882], [-6.987, 16.981, 24.307], [-9.76, 20.679, 24.307], [-3.289, 19.754, 24.307], [-6.062, 23.452, 24.307], [-8.836, 27.15, 24.307], [-4.223, 17.148, 24.307], [-6.996, 20.845, 24.307], [-9.77, 24.543, 24.307], [-3.298, 23.618, 24.307], [-10.694, 18.072, 24.307]]}, "notes_on_the_results": {"warnings": ["Ga(010) is a costly face of α-Ga (1.32 J/m², against 0.75 for (100) by the same method), so it overstates how strongly gallium can hold."], "why_null": "Values of contact_angle_degrees that aren't known to be sound are left out."}, "run_times": ["search of a film's placings with PET-MAD (90 atoms): 53 s on 16 vCPUs (AMD EPYC).", "r²SCAN+rVV10 relaxation of a slab, 5 runs (30 to 90 atoms): 23 to 579 s each on 16 vCPUs (AMD EPYC, Intel Xeon).", "r²SCAN+rVV10 relaxation of a joined cell (90 atoms): 368 s on 16 vCPUs (Intel Xeon).", "r²SCAN+rVV10 relaxation of a bare slab, 2 runs (30 atoms): 20 to 40 s each on 16 vCPUs (AMD EPYC, Intel Xeon).", "r²SCAN+rVV10 relaxation of a bare film in the DFT code, 2 runs (60 atoms): 91 to 210 s each on 16 vCPUs (Intel Xeon).", "r²SCAN+rVV10 single point of a crystal (2 atoms): 5 s on 16 vCPUs (Intel Xeon).", "HSE06 single point of a crystal (2 atoms): 10 s on 16 vCPUs (Intel Xeon).", "r²SCAN+rVV10 single point of a joined cell (90 atoms): 29 s on 16 vCPUs (AMD EPYC)."]}